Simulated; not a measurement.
{"formula": "WIr5Ga4", "space_group": "P4/mmm", "property": "Mössbauer parameters", "of": {"nucleus": "193Ir"}, "method": {"name": "r²SCAN", "program": "dft", "known_error": "These runs use's own PAW data, which differ from the ground state's."}, "notes": ["Spin–orbit coupling is left out, which can move the gradients at and beside W and Ir. In our tests it moved some heavy elements' by next to nothing, and Bi's in Bi₂Se₃ by over half."], "structure": {"cell": {"a": 2.887, "c": 16.861}, "sites": [["W", "1a", 0, 0, 0], ["Ir", "1d", 0.5, 0.5, 0.5], ["Ir", "2h", 0.5, 0.5, 0.1093], ["Ir", "2h", 0.5, 0.5, 0.3044], ["Ga", "2g", 0, 0, 0.2089], ["Ga", "2g", 0, 0, 0.4028]], "relaxed_in": "r²SCAN", "starting_structure": "a calculated one from the Alexandria database"}, "values": {"sites": {"Ir1": {"isomer_shift_mm_per_s": -0.94, "quadrupole_splitting_mm_per_s": 3.03, "Vzz_1e21_V_per_m2": 19.6, "asymmetry": 0, "Vzz_axis": "along c"}, "Ir2": {"isomer_shift_mm_per_s": 0.03, "quadrupole_splitting_mm_per_s": 1.01, "Vzz_1e21_V_per_m2": 6.57, "asymmetry": 0, "Vzz_axis": "along c"}, "Ir3": {"isomer_shift_mm_per_s": -0.98, "quadrupole_splitting_mm_per_s": 2.84, "Vzz_1e21_V_per_m2": 18.4, "asymmetry": 0, "Vzz_axis": "along c"}}, "mean_isomer_shift_mm_per_s": -0.57}, "ground_state": {"method": "r²SCAN", "program": "dft", "energy_above_hull_meV_per_atom": 66, "magnetic_order": "none"}, "notes_on_the_results": {"notes": ["The parameters are for atoms at rest. Velocities are for the γ ray of 73 keV. The splitting has the sign of eQVzz, for the ground level's tabulated quadrupole moment Q of +751 mb (Stone, IAEA, INDC(NDS)-0833, 2021). A site's number counts its element's sites in the structure's order.", "By Löwdin's projections in the DFT code, Ir1's d orbitals hold 8.15 electrons, and dxy + dx²−y² − (dxz + dyz)/2 − dz² is −0.04, with z along the axis of Vzz; Ir2's d orbitals hold 8.00 electrons, and dxy + dx²−y² − (dxz + dyz)/2 − dz² is −0.05, with z along the axis of Vzz; Ir3's d orbitals hold 8.16 electrons, and dxy + dx²−y² − (dxz + dyz)/2 − dz² is −0.04, with z along the axis of Vzz. These counts move charge from anions to cations, so they compare only between sites with like neighbours, and to about 0.03 electron. A positive imbalance makes Vzz more positive, but uneven p orbitals, which aren't counted, often outweigh it.", "The isomer shift is against Ir metal, from the density at the nucleus by a straight line that is fitted to the measured shifts of 7 sites. So few sites make the known error itself unsure, and five of them are complex ions, which we calculated in salts of our own choice."]}, "run_times": {"this_property": ["r²SCAN single point with electric field gradients (10 atoms, 2,904 k-points): 2.7 min on 4 vCPUs (Intel Xeon).", "r²SCAN single point with electric field gradients on a coarser k-mesh as a check (10 atoms, 1,452 k-points): 33 s on 4 vCPUs (Intel Xeon).", "r²SCAN single point (10 atoms, 576 k-points): 15 s on 4 vCPUs (AMD EPYC).", "Together these used 14 vCPU-minutes."]}}